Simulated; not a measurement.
{"formula": "MgWO4", "space_group": "P2/c", "property": "point defect", "of": {"defect": "interstitial Mg"}, "method": {"name": "HSE06 supercell at one k-point, with the atoms held where r²SCAN left them after a search in PBEsol, and corrected for its size", "program": "VASP 6.6.1, with our DFT code for the band gap and the permittivities, and pydefect 0.10.1 for the correction", "known_error": "This sort of defect wasn't checked systematically, but donors' levels deeper than 0.1 eV were 0.3 eV from measured ones on average, and anion vacancies' 0.5 eV."}, "notes": ["Charges from +2 to 0 were calculated, in a supercell of 96 atoms whose images lie 11.0 Å apart. There, at one mean-value k-point, away from Γ, VASP relaxed seven defect structures with PBEsol, and then, with r²SCAN, the best at each charge that the defect held. A relaxation stops, often at its first step in the second functional, once it is predicted to gain under 4 meV more in the first or 8 meV in the second, and that gain is counted. One that runs out of steps may have up to 50 meV left. The size correction (after Kumagai and Oba) uses a static permittivity of 10.9 to 18.2 by axis.", "Only its likeliest places were calculated, so a lower one may have been missed.", "The remaining notes are on the crystal's structure and ground state.", "In a wide-gap oxide of Ti, V, Nb, Ta, Mo or W, the gap in r²SCAN is typically 0 to 15% below the measured edge of absorption, by our tests."], "caution": "Some of these results are doubtful; see the notes after them.", "structure": {"cell": {"a": 4.685, "b": 5.687, "c": 4.923, "beta": 90.5}, "sites": [["Mg", "2e", 0, 0.1713, 0.25], ["W", "2f", 0.5, 0.6827, 0.25], ["O", "4g", 0.243, 0.1229, 0.5995], ["O", "4g", 0.284, 0.3926, 0.0633]], "relaxed_in": "r²SCAN", "starting_structure": "a measured one from the Crystallography Open Database"}, "values": {"stable_charges": null, "transition_levels": null}, "ground_state": {"method": "r²SCAN", "program": "our DFT code", "energy_above_hull_meV_per_atom": 0, "magnetic_order": "none"}, "notes_on_the_results": {"notes": ["VASP then ran HSE06 on three of the defect's structures and on the perfect cell, with the atoms held. Those are the states that were stable in r²SCAN or might become so, and the hybrid hasn't tested any other charge. The valence-band top is the perfect cell's highest level, moved by r²SCAN's step from its k-point to the true top, and the gap of 4.8 eV is HSE06's by our DFT code. These values leave out spin–orbit coupling, which narrows the ground state's gap by 0.02 eV.", "Its levels in HSE06 aren't settled, since not every run finished soundly.", "Counting from the valence-band top, the study from r²SCAN's energies, in the same gap, has (+2/+1) at 3.91 eV; (+1/0) at 4.05 eV.", "These further numbers aren't settled. By HSE06's own states, at +2 and 0, (+2/0) lies 1.00 eV below the conduction-band bottom.", "The remaining notes are on the crystal's structure and ground state.", "Only estimates put some other structures of this formula higher, so one may still be lower. They rest partly on a stored DFT result in our DFT code's r²SCAN, and partly on a structure that a learned potential relaxed, and DFT didn't."]}, "run_times": {"this_property": ["Our DFT code, r²SCAN single point (12 atoms, 72 k-points): 5 s on 4 vCPUs (AMD EPYC).", "Our DFT code, HSE06 single point with band energies (12 atoms, 48 k-points, bands at 4 k-points): 36 s on 16 vCPUs (AMD EPYC).", "Our DFT code, r²SCAN single point with band energies (12 atoms, 160 k-points, bands at 4 k-points): 8 s on 4 vCPUs (AMD EPYC).", "Our DFT code, r²SCAN DFPT Γ-point phonons, permittivity and Born charges with their ground state (12 atoms, 72 k-points, further k-points of its own for the field's response): 18 s on 16 vCPUs (AMD EPYC).", "pydefect, finite-size charge corrections, 7 runs: 2 to 3 s each on 4 vCPUs (AMD EPYC), summing to 16 s.", "Its runs, timed or not, include those on the perfect crystal, and the semilocal search for the defect's structures."]}}